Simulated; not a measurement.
{"formula": "Sr2P2O7", "space_group": "C2/m", "property": "band gap under pressure", "method": {"name": "r²SCAN, from cells of slightly less and more volume with the shape and atoms relaxed, at 0 K", "program": "dft", "known_error": "In our tests of r²SCAN on nine mostly stiff crystals without moments, the gap's dE/d ln V was on average 1.0 eV from the measured one and its dE/dP 7 meV per GPa, though a soft crystal's error per GPa can be many times that."}, "notes": ["The remaining notes are on the crystal's structure and ground state.", "The gap in r²SCAN is typically 20 to 30% too narrow, by our tests."], "caution": "Some of these results are doubtful; see the notes after them.", "values": {"gap_slope_with_pressure_meV_per_GPa": 49.0, "gap_slope_with_log_volume_eV": -4.0, "least_direct_gap_slope_with_log_volume_eV": -4.72, "hydrostatic_bulk_modulus_GPa": 81.6}, "structure": {"cell": {"a": 7.167, "b": 9.622, "c": 4.771, "beta": 99.68}, "sites": [["Sr", "4g", 0, 0.3064, 0], ["P", "4i", 0.2087, 0, 0.4189], ["O", "2c", 0, 0, 0.5], ["O", "4i", 0.3453, 0, 0.6988], ["O", "8j", 0.2237, 0.132, 0.2476]], "relaxed_in": "r²SCAN", "starting_structure": "a calculated one from the Alexandria database"}, "ground_state": {"method": "r²SCAN", "program": "dft", "energy_above_hull_meV_per_atom": 70, "band_gap_eV": 5.57, "magnetic_order": "none"}, "notes_on_the_results": {"notes": ["With 2% less and more volume (steps of 0.02 in ln V), and the shape and atoms relaxed, the pressure changes by +1.69 and −1.57 GPa, which is a bulk modulus of 81.6 GPa. Each 1% of volume changes a by 0.22%, b by 0.39% and c by 0.41%, and the angles too.", "The r²SCAN gap changes by +77 meV when squeezed and by −83 meV when stretched, so dE/d ln V is −4.00 eV and dE/dP is 49.0 meV per GPa.", "The least direct gap changes by +93 meV when squeezed and by −96 meV when stretched, so its dE/d ln V is −4.72 eV and its dE/dP is 57.8 meV per GPa.", "In this method a strain lowers the structure's energy, so it is mechanically unstable, and these results are for it with its symmetry kept.", "The remaining notes are on the crystal's structure and ground state.", "The crystal lies 70 meV per atom above another structure of this formula, a measured one (COD 1542122) in space group Pnma."]}, "run_times": {"this_property": ["r²SCAN relaxation in a fixed cell, 9 runs (11 atoms, 240 k-points): from 12 s (2 steps) to 24 s (5 steps) on 16 vCPUs (Intel Xeon), summing to 2.4 min.", "r²SCAN single point with band energies, 3 runs (11 atoms, 75 k-points, bands at 66 k-points): 8 to 9 s each on 4 vCPUs (AMD EPYC), summing to 26 s.", "Together these used 40 vCPU-minutes."]}}